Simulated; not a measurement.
{"formula": "BiAlO3", "space_group": "Pcca", "property": "dielectric response", "method": {"name": "r²SCAN perturbation theory, at 0 K", "program": "dft", "known_error": "In our tests of r²SCAN on salts of Pb or Bi, without spin–orbit coupling, the static permittivity was typically 17% from the measured one and up to 68% (12 crystals), and no electronic permittivity under 10 was compared with a measurement."}, "notes": ["The indices and the reflectance, at normal incidence, hold well below the gap and above the vibrations, and the polarisability is by Clausius and Mossotti's relation. A single permittivity is a mean over directions, and the single index and the reflectance follow from the mean electronic permittivity. The principal indices are listed lowest first, and the birefringence is their spread.", "Tensors have x along a and y in the plane of a and b, and a Born tensor is that of the atom at its site's listed position, with a row for each direction of the field. An element's sites are numbered in the structure's order.", "The listed frequencies are harmonic, at Γ and transverse, with each degenerate set given once. Stability away from Γ wasn't calculated.", "The remaining notes are on the crystal's structure and ground state.", "With spin–orbit coupling a gap in r²SCAN is usually too narrow, so it needn't be nearer the real one than the gap without."], "structure": {"cell": {"a": 5.335, "b": 5.052, "c": 9.905}, "sites": [["Bi", "4d", 0.25, 0, 0.1094], ["Al", "4e", 0.25, 0.5, 0.3536], ["O", "4c", 0, 0.3842, 0.25], ["O", "8f", 0.1091, 0.2356, 0.9443]], "relaxed_in": "r²SCAN", "starting_structure": "a guess, made by putting other elements into another crystal's structure, and relaxing or resizing it with learned potentials"}, "values": {"static_permittivity": 25.4, "electronic_permittivity": 4.37, "ionic_permittivity": 21.1, "refractive_index": 2.09, "principal_refractive_indices": [2.052, 2.066, 2.153], "birefringence": 0.101, "reflectance_below_the_gap": 0.125, "electronic_polarisability_Å3_per_formula_unit": 8.43, "static_permittivity_tensor": [[50.6, 0, 0], [0, 14.5, 0], [0, 0, 11.1]], "electronic_permittivity_tensor": [[4.63, 0, 0], [0, 4.21, 0], [0, 0, 4.27]], "born_charges_e": [{"site": "Bi", "mean": 4.09, "tensor": [[4.82, -0.31, 0], [-0.12, 3.56, 0], [0, 0, 3.9]]}, {"site": "Al", "mean": 3.0, "tensor": [[2.77, -0.19, 0], [0.07, 3.49, 0], [0, 0, 2.74]]}, {"site": "O1", "mean": -2.38, "tensor": [[-2.38, 0, -0.16], [0, -2.56, 0], [-0.09, 0, -2.19]]}, {"site": "O2", "mean": -2.36, "tensor": [[-2.6, -0.46, -0.69], [-0.43, -2.24, 0.75], [-0.18, 0.61, -2.23]]}], "infrared_active_frequencies_cm-1": [27, 53, 92, 110, 159, 198, 201, 228, 282, 305, 340, 375, 422, 471, 526, 539, 679, 691, 699, 776, 799], "permittivity_that_each_adds": [7.12, 0.33, 5.85, 0.09, 0.25, 1.93, 1.05, 0.41, 0.29, 0.42, 0.84, 0.4, 0.68, 0.04, 0.08, 0.35, 0.29, 0.01, 0.4, 0.18, 0.05], "other_optical_frequencies_cm-1": [53, 71, 77, 93, 130, 132, 136, 137, 150, 193, 223, 234, 274, 281, 298, 314, 318, 347, 371, 375, 432, 445, 448, 456, 464, 469, 493, 543, 554, 721, 721, 724, 725, 763, 774, 823], "highest_polar_longitudinal_frequency_cm-1": 842}, "measured": ["Measured on BiAlO3 (rhombohedral, R3c): static permittivity 94.2 (ceramic, 298 K)."], "ground_state": {"method": "r²SCAN", "program": "dft", "energy_above_hull_meV_per_atom": 46, "magnetic_order": "none"}, "notes_on_the_results": {"notes": ["Of the 21.1 that the ions add to the mean permittivity, 7.12 comes from the vibration at 27 cm⁻¹ (kinetic energy 65% Bi and 30% O), 5.85 from that at 92 cm⁻¹ (56% O, 24% Bi and 20% Al) and 1.93 from that at 198 cm⁻¹ (76% O and 18% Bi). The polar vibrations' mean frequency, weighted by what each adds and taken over inverse squares, is 44 cm⁻¹.", "The lowest optical vibration's kinetic energy is 65% Bi and 30% O, and the highest one's 83% O and 17% Al.", "The structure's symmetry forbids piezoelectricity.", "The remaining notes are on the crystal's structure and ground state.", "Without spin–orbit coupling, a wide gap in r²SCAN of an oxide of Bi is typically within about 10% of the measured edge of absorption."]}, "run_times": {"this_property": ["r²SCAN DFPT Γ-point phonons, permittivity and Born charges with their ground state (20 atoms, 72 k-points, further k-points of its own for the field's response): 47 s on 16 vCPUs (AMD EPYC)."]}}